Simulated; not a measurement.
{"fragment": "H", "formula": "H", "covered_by": "Ru*, 16 in the cell, or 16.5 a nm²", "face": "CsCl-type RuSi(110)", "about": "Part of a network of reactions for the thermal atomic layer deposition of RuSi on itself. The slab was cut from the crystal at rev-vdW-DF2's lattice (a = 2.931 Å), and is 6.3 Å thick, with its lowest 50% of atoms held and Ru and Si outermost. In rev-vdW-DF2 it had the lowest surface energy of 8 endings of 5 low-index faces that aren't polar, each in its smallest cell, at chemical potentials midway between those of the film's equilibria with its two neighbouring solids. In rev-vdW-DF2's tests of this slab with Cl, CO and an adatom, a finer k-mesh than the energies' moved an energy of adsorption by up to 0.03 eV (1.5%), a wider cell (where the site was the same) by 0.02 eV (1.1%), and more held layers by 0.04 eV (2.2%), where the percentages are of those energies' mean size. The film is taken to be this form of the crystal, though it may grow in another, or be amorphous.", "method": "Plane-wave PAW DFT in our DFT code. rev-vdW-DF2 made the structures and vibrations, from starts that learned potentials proposed, and r²SCAN+rVV10, optB88-vdW and RPBE are single points on those structures. optB88-vdW is close kin to rev-vdW-DF2, so their agreement shows little. RPBE has no dispersion, so it binds large fragments too weakly, to the slab and to each other. A star marks what is adsorbed. Energies are electronic, with no zero-point energy unless they say so. PET-MAD ran with D3 dispersion. The slab is Ru32Si32, with its lowest 32 atoms held, in a cell of 0.97 nm² by 22.5 Å, with a dipole correction. Its k-mesh is 2×2 shifted for structures and 3×3 for energies, which are extrapolated from a Gaussian smearing of 0.2 eV. Each energy had a search for lower electronic states. rev-vdW-DF2's also tested for a magnet, and the other methods have spin only where it found one. But r²SCAN+rVV10, which favours magnets, was tried with spin on this layer in any case. In a bond or a structure the slab's atoms are marked (s) and the layer's (l), and z is from the slab's highest atom under the layer alone. Atoms count as bonded within 1.22 times the sum of their covalent radii plus 0.1 Å, and hollows of different stacking aren't told apart. Wavenumbers are with the slab held still, so by the reduced mass the stretch of a bond to one of its atoms is too low, by up to about half where that atom is much the lighter. The layer is held still too, so the stretch of a heavy atom's bond to one of its light atoms can be several times too low. The layer serves as the surface. Its atoms stay near their places in the lowest arrangement found in which all touch the slab, and none of the slab's moves by over about 1.8 Å. Each energy is taken against that layer alone. Whatever the equation names is added to the whole layer. Whether such a layer would form, or last at a process's temperature, isn't tested here.", "the_layer_alone_in_rev-vdW-DF2": {"copies_by_their_bonds": {"Ru to 2 Ru and 2 Si": 8, "Ru to 2 Ru": 8}, "contacts_of_bonding_length_between_copies": {"Ru–Ru": 44}}, "known_errors": ["Against 9 binding energies of H, O and small molecules on Ru, Rh and Ir, derived from measurements, the mean absolute error was 0.33 eV (29% of the mean size) in rev-vdW-DF2, 0.49 (43%) in r²SCAN+rVV10, 0.33 (29%) in optB88-vdW and 0.29 (25%) in RPBE. In rev-vdW-DF2, all of them were too strong. RPBE's error is mostly that of NH₃ and two alkanes, which it binds too weakly or not at all. In rev-vdW-DF2, 7 differences between them of over 0.2 eV (0.61 on average) were 25% off, and 100% had the right sign. So rev-vdW-DF2 missed our pass mark (0.2 eV and 25%, with differences under 50% off and 85% right in sign). Trends between faces are barely tested. No measured case had a halogen, a precursor or a large ligand, or was on Mo or a compound.", "That check is of clean faces. Among spectators only two values were checked, water's binding among O on Ru and CO's barrier to burning among O on Rh (with 0.44 of a layer, against the measured 0.5), and the mean absolute error was 0.18 eV (20% of the mean size) in rev-vdW-DF2, 0.33 (37%) in r²SCAN+rVV10, 0.18 (21%) in optB88-vdW and 0.27 (30%) in RPBE. These are too few for a pass.", "A lower arrangement may exist. A fragment that is no step's reactant has seldom had such a start.", "Of 161 random states and tops on covered faces, a search twice as long from another seed found one lower by over 0.1 eV for 29 (18%), by 1.12 eV at most, and only a higher one for 25. It found one for 1 of the 2 that had none.", "In 14 random cases with no spin in the narrower cells, VASP's r²SCAN+rVV10 gave the saddles' heights over their two ends within 0.008 eV of this program's on average (1.0% of their mean size), and 0.04 eV at worst."], "search": "The learned potential PET-MAD relaxed 32 starts. Another learned potential relaxed the lowest again, with more starts. DFT relaxed 5 of the proposed structures.", "reaction": "0.5 H2(g) → H*", "its_energy_eV": {"covered": {"rev-vdW-DF2": -0.7, "r²SCAN+rVV10": -1.09, "optB88-vdW": -0.61, "RPBE": -0.55, "range": "0.54 eV, 73% of their mean size (0.48 eV without RPBE)", "signs": "agree"}, "clean": {"rev-vdW-DF2": -0.22, "r²SCAN+rVV10": -0.28, "optB88-vdW": -0.19, "RPBE": -0.09}}, "rise_from_the_clean_face_eV": {"rev-vdW-DF2": -0.47, "r²SCAN+rVV10": -0.81, "optB88-vdW": -0.42, "RPBE": -0.45, "range": "0.39 eV, 73% of their mean size (0.39 eV without RPBE)", "signs": "agree"}, "in_rev-vdW-DF2": {"bonded": "H to 2 Ru", "bonded_on_the_clean_face": "H to 1 Ru", "bonds_to_the_slab_Å": {"H1–Ru(l)": [1.84, 1.84]}, "bader_charge_e": -0.23, "work_function_eV": {"the_layer_alone": 5.37, "with_it": 5.35}, "wavenumbers_cm-1": "409 782 1308", "structure_Å": "H1 0.00 0.00 3.32; Ru(l) 0.08 1.51 2.27; Ru(l) -1.40 -0.58 2.27"}, "doubts": ["Some of these results are doubtful; see the notes after them."], "notes_on_the_results": {"doubts": ["H* had the program's warning on its electronic state: changed order.", "The layer alone has a moment in r²SCAN+rVV10 that differs from rev-vdW-DF2's by over 2 μB, so that energy may include the slab's own magnetism.", "The layer alone had the program's warning on its electronic state: lower energy magnetic state, saddle point, unconfirmed state."]}, "run_times": ["a search for a fragment's layers with the learned potential PET-MAD (84 atoms): 1,444 s on 16 vCPUs (AMD EPYC).", "anneals by molecular dynamics, and relaxations with a learned potential, and not DFT (80 atoms): 125 s on one shared H100.", "relaxations with a learned potential, and not DFT, 2 runs (80 to 81 atoms): 1 to 2 s each on one shared H100.", "rev-vdW-DF2 relaxation of a slab in our DFT code, 9 runs (80 to 81 atoms): 103 to 334 s each on 16 vCPUs (AMD EPYC, Intel Xeon).", "rev-vdW-DF2 single point on a slab in our DFT code, with a search for lower electronic states, 4 runs (80 to 81 atoms): 32 to 777 s each on 16 vCPUs (AMD EPYC, Intel Xeon).", "a search for a fragment's poses with the learned potential PET-MAD (81 atoms): 137 s on 16 vCPUs (Intel Xeon).", "r²SCAN+rVV10 single point on a slab in our DFT code, with a search for lower electronic states, 4 runs (80 to 81 atoms): 96 to 2,006 s each on 16 vCPUs (AMD EPYC, Intel Xeon).", "optB88-vdW single point on a slab in our DFT code, with a search for lower electronic states, 2 runs (80 to 81 atoms): 50 to 139 s each on 16 vCPUs (AMD EPYC, Intel Xeon).", "RPBE single point on a slab in our DFT code, with a search for lower electronic states, 2 runs (80 to 81 atoms): 25 to 70 s each on 16 vCPUs (AMD EPYC, Intel Xeon).", "rev-vdW-DF2 force constants of an adsorbate by finite differences in our DFT code (81 atoms): 60 s on 16 vCPUs (AMD EPYC)."]}